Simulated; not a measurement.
{"formula": "SiAsTe3", "space_group": "R-3", "property": "point defect", "of": {"defect": "Te vacancy"}, "method": {"name": "DD-RSH-CAM supercell at one k-point, with the atoms held where r²SCAN+rVV10 left them after a search in PBEsol, and corrected for its size", "program": "VASP 6.6.1, with our DFT code for the band gap and the permittivities, and pydefect 0.10.1 for the correction", "known_error": "Seven anion vacancies' levels were 0.2 eV from measured ones on average."}, "notes": ["Charges from +2 to −4 were calculated, in a supercell of 50 atoms whose images lie 10.7 Å apart. There, at one mean-value k-point, away from Γ, VASP relaxed 22 defect structures with PBEsol, and then, with r²SCAN+rVV10, the best at each charge that the defect held. A relaxation stops, often at its first step in the second functional, once it is predicted to gain under 4 meV more in the first or 8 meV in the second, and that gain is counted. One that runs out of steps may have up to 50 meV left. The size correction (after Kumagai and Oba) uses a static permittivity of 12 to 66 by axis.", "Only the nearest neighbours are listed, so longer bonds may be left out.", "The remaining notes are on the crystal's structure and ground state.", "Without spin–orbit coupling, a narrow gap in r²SCAN+rVV10 of a compound of Sb, Te, Hg or Tl can be too wide as well as too narrow.", "With spin–orbit coupling a gap in r²SCAN+rVV10 is usually too narrow, so it needn't be nearer the real one than the gap without."], "caution": "Some of these results are doubtful; see the notes after them.", "values": {"host_band_gap_eV": 0.95, "stable_charges": null, "transition_levels": [{"charges": "+2/0", "above_valence_band_eV": null, "below_conduction_band_eV": null}, {"charges": "0/-4", "above_valence_band_eV": null, "below_conduction_band_eV": null}]}, "structure": {"cell": {"a": 6.964, "c": 21.235}, "sites": [["Si", "6c", 0, 0, 0.0537], ["As", "6c", 0, 0, 0.3317], ["Te", "18f", 0.0026, 0.3488, 0.9127]], "relaxed_in": "r²SCAN+rVV10", "starting_structure": "a guess, made by putting other elements into another crystal's structure, and relaxing or resizing it with learned potentials"}, "ground_state": {"method": "r²SCAN+rVV10", "program": "our DFT code", "energy_above_hull_meV_per_atom": 2, "magnetic_order": "none"}, "notes_on_the_results": {"notes": ["VASP then ran DD-RSH-CAM on five of the defect's structures and on the perfect cell, with the atoms held. Those are the states that were stable in r²SCAN or might become so, and the hybrid hasn't tested any other charge. The valence-band top is the perfect cell's highest level, moved by r²SCAN's step from its k-point to the true top, and the gap of 1.0 eV is DD-RSH-CAM's by our DFT code. These values leave out spin–orbit coupling, which narrows the ground state's gap by 0.11 eV. DD-RSH-CAM's share of exact exchange falls from 100% at short range to 6% at long range, which is the inverse of the crystal's electronic permittivity, and is half way between at 0.4 Å.", "As the Fermi level rises through the gap, the defect's charge seems to go from +2 to 0, then −4. (+2/0) isn't settled, and came out 0.11 eV above the valence-band top and 0.84 eV below the conduction-band bottom. It takes more than one electron at once (negative U), and there the charge +1 lies 0.69 eV higher. (0/−4) isn't settled: at a charge of −1, its hole might trap itself in so polar a crystal, and no distortion that would trap it was calculated. The charge of 0 may not be stable at all, since the state at a charge of −3 may lie lower.", "Counting from the valence-band top, the study from r²SCAN+rVV10's energies, in HSE06's gap of 1.0 eV, has (+2/0) at 0.04 eV; (0/−4) unsettled at 0.30 eV. That puts (+2/0) 0.99 eV below HSE06's conduction-band bottom. Not all of that study's levels are settled.", "At a charge of 0, its nearest Si (at first 2.52 Å away) moves about 0.5 Å inwards, and its 2 nearest As (at first 2.90 to 2.97 Å away) move about 0.2 Å outwards. At a charge of +2, its nearest Si (at first 2.52 Å away) moves about 0.95 Å outwards, and its 2 nearest As (at first 2.90 to 2.97 Å away) move about 0.25 Å outwards, and one Si and one Te have formed a bond of 2.66 Å. At a charge of −4, one As atom nearby moves 2.9 Å, into the empty site, and then has 1 Si at 2.28 Å and 1 As at 2.43 Å.", "That near the valence-band top, and at so high a charge, (+2/0) may not lie in the gap at all, given the error of the correction for the cell's size.", "These further numbers aren't settled. By DD-RSH-CAM's own states, at +2, +1, 0, −2 and −4, (0/−4) lies 0.32 eV above the valence-band top."]}, "run_times": {"this_property": ["Our DFT code, r²SCAN DFPT permittivity and Born charges with their ground state (10 atoms, 98 k-points, further k-points of its own for the field's response): 83 s on 16 vCPUs (AMD EPYC).", "Our DFT code, RPA@r²SCAN dielectric matrix at one q-point with its ground state (10 atoms, 4 k-points, 1,240 empty bands, 150 eV screening cutoff): 28 s on 16 vCPUs (AMD EPYC).", "Our DFT code, DD-RSH-CAM single point (10 atoms, 4×4×4 k-mesh): 87 s on 16 vCPUs (AMD EPYC).", "Our DFT code, DD-RSH-CAM's screened stand-in single point with band energies (10 atoms, 4×4×4 k-mesh, bands at 2 k-points): 2.6 min on 16 vCPUs (AMD EPYC).", "Our DFT code, r²SCAN single point, 2 runs (10 atoms): 8 s (50 k-points) and 16 s (162 k-points) on 4 vCPUs (AMD EPYC).", "Our DFT code, r²SCAN single point with band energies, 2 runs (10 atoms, 98 k-points): 9 s (bands at 89 k-points) and 10 s (bands at 67 k-points) on 16 vCPUs (AMD EPYC).", "Our DFT code, r²SCAN single point with band energies, 3 runs (10 atoms): from 6 s (81 k-points, bands at 4 k-points) to 18 s (98 k-points, bands at 45 k-points) on 4 vCPUs (AMD EPYC), summing to 37 s.", "Our DFT code, HSE06 single point with band energies (10 atoms, 4×4×4 k-mesh, bands at 2 k-points): 3.4 min on 16 vCPUs (Intel Xeon).", "Our DFT code, r²SCAN DFPT Γ-point phonons, permittivity and Born charges with their ground state (10 atoms, 98 k-points, further k-points of its own for the field's response): 1.9 min on 16 vCPUs (AMD EPYC).", "pydefect, finite-size charge corrections, 29 runs: 2 to 4 s each on 4 vCPUs, summing to 76 s.", "Its runs, timed or not, include those on the perfect crystal, and the semilocal search for the defect's structures."]}}